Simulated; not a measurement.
{"formula": "LaPd2Ge2", "space_group": "P4/nmm", "property": "optical response and colour of a metal", "method": {"name": "r²SCAN", "program": "dft", "known_error": "In our tests on 21 metals, its reflectance near 633 nm missed the measured one by 4 percentage points in the median, but by 19 to 28 in copper, TiN and AuAl₂, and in an earlier test by 38 in VN."}, "notes": ["The spectrum is that of independent particles, without local fields or spin–orbit coupling. The free electrons' damping isn't calculated, but taken as 0.1 eV. The transitions between bands are smeared by 0.1 eV, and their lifetimes, which would smooth peaks and dips, are left out.", "A reflectance is a flat surface's at normal incidence, and the colour is that of its mirror reflection in daylight. They and ε are means over polarisations. The film is free-standing and has that mean ε, and the sunlight is AM1.5G. The sphere is far smaller than the wavelength, and a value for a range is a mean over photon energy. The dip is the lowest clear local minimum from 390 to 750 nm, and its place is only rough.", "r²SCAN misplaces the f levels of La, so the transitions from or to them are unreliable.", "The lowest plasmon is taken as the first energy at which ε₁ rises through zero with an ε₂ under 2, or under 5 if that zero is sharp. The strongest peak of energy loss can lie far higher. Over 8 eV ε₁ often grazes zero, so the plasmon can be many eV wide, and another zero could have counted. Its energy hasn't been tested against measurement."], "values": {"unscreened_plasma_energy_of_free_electrons_eV": 4.59, "least_unscreened_plasma_energy_over_polarisations_eV": 3.01, "polarisation_of_plasmon_and_onset": "across c", "lowest_plasmon_eV": 12.9, "interband_onset_eV": null, "reflectance_percent": {"450 nm": 39, "550 nm": 50, "633 nm": 52, "650 nm": 54}, "permittivity_at_633_nm": {"ε1": -3.0, "ε2": 11}, "dip_in_reflectance": {"wavelength_nm": 410, "reflectance_percent": 31}, "interband_ε2": {"0.5 eV": 65, "0.75 eV": 46, "1 eV": 28, "1.25 eV": 22, "1.5 eV": 17, "2 eV": 11, "3 eV": 6.6, "5 eV": 7.8}, "plasmonic_quality_−ε1/ε2_at_633_nm": 0.27, "colour_CIELAB": {"L*": 76, "a*": -3, "b*": 10, "C*": 11}, "sunlight_absorbed_by_an_opaque_piece_percent": 40, "daylight_through_a_10_nm_film_percent": 36, "width_of_hyperbolic_range_eV": 0.0, "absorption_of_a_small_sphere_in_water_um2_per_um3": {"400 to 700 nm": 25, "700 to 1350 nm": 6.4}, "mean_interband_ε2_from_800_to_2500_nm": 34}, "structure": {"origin_choice": 2, "cell": {"a": 4.405, "c": 10.043}, "sites": [["La", "2c", 0.25, 0.25, 0.2538], ["Pd", "2a", 0.75, 0.25, 0], ["Pd", "2c", 0.25, 0.25, 0.6243], ["Ge", "2b", 0.75, 0.25, 0.5], ["Ge", "2c", 0.25, 0.25, 0.8727]], "relaxed_in": "r²SCAN", "starting_structure": "a calculated one from the Alexandria database"}, "ground_state": {"method": "r²SCAN", "program": "dft", "energy_above_hull_meV_per_atom": 0, "magnetic_order": "none"}, "notes_on_the_results": {"notes": ["The free electrons' plasma energy is 4.59 eV (5.2 across c and 3.0 along c). The plasmon is given for light polarised across c, where the crystal conducts best. That polarisation's ε₁ first rises through zero at 2.92 eV, but with an ε₂ of 6.4 that is too damped to count as a plasmon. The lowest zero that is sharp, or has little loss, is the plasmon at 12.90 eV.", "Up to 8 eV, the mean ε₂ of the transitions between bands has a local peak of 10 at 3.8 eV. For light polarised across c, the ε₂ of the transitions between bands is already over 1 at 0.3 eV, the lowest energy that is looked at, so no onset is given. A clear window, in which it stays under 1 just above the plasmon, is looked for only where the plasmon lies under 5 eV.", "At 633 nm, depending on the polarisation, it reflects 49% across c and 58% along c, a contrast of 9 points.", "Between 0.5 and 5 eV, a small sphere of it in water absorbs with its most prominent peak at 2.78 eV, where its cross-section for each volume is 35 μm² per μm³ and ε is −1.7 + 6.9i for the polarisation that absorbs most. By 5 eV that cross-section has risen further, to 54. The sphere's plasmon needs ε₁ near −3.5 and a small ε₂.", "From 5.19 eV to 5.86 eV, ε₁ is negative for one polarisation and positive for another, and that is the widest of several such stretches. But to count as hyperbolic it has to be larger in size than ε₂ in both, and no such range is 0.05 eV wide. Within that stretch it comes nearest at 5.60 eV, where ε is 0.89 + 7.1i across c and −0.94 + 7.8i along c."]}, "run_times": {"this_property": ["r²SCAN single point with independent-particle optics (10 atoms, 294 k-points, 147-point k-mesh for the optics, 179 bands, k·p interpolation between the k-points): 97 s on 4 vCPUs (AMD EPYC)."]}}